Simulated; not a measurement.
{"formula": "C16H14", "space_group": "P2_1", "property": "electric field gradients and quadrupole couplings", "method": {"name": "r²SCAN+rVV10", "program": "dft", "known_error": "In our tests on 74 crystals, 83 quadrupole couplings of various elements lay typically 10% from the measured ones, and within 25% four times in five, though small ones can be far off."}, "notes": ["The gradients are for atoms at rest. Vzz is the tensor's principal value of largest size. A coupling is the size of eQVzz/h, for the isotope's tabulated quadrupole moment Q (Stone, IAEA, INDC(NDS)-0833, 2021). A site's number counts its element's sites in the structure's order.", "Our tests had no ²H. Where water or a CH₃, NH₃ or NH₄ group turns, a measured coupling is an average, and can be far smaller.", "The remaining notes are on the crystal's structure and ground state.", "In a crystal of molecules, the gap in r²SCAN+rVV10 was typically 35 to 45% narrower than by G₀W₀ in our tests."], "structure": {"cell": {"a": 8.606, "b": 5.566, "c": 12.041, "beta": 110.83}, "sites": [["C", "2a", 0.0236, 0.0016, 0.1658], ["C", "2a", 0.0658, 0.6925, 0.904], ["C", "2a", 0.0668, 0.309, 0.8128], ["C", "2a", 0.1501, 0.0266, 0.5566], ["C", "2a", 0.1829, 0.0245, 0.4515], ["C", "2a", 0.1974, 0.8331, 0.6344], ["C", "2a", 0.2075, 0.0021, 0.2141], ["C", "2a", 0.2381, 0.6905, 0.95], ["C", "2a", 0.2397, 0.3087, 0.8578], ["C", "2a", 0.2629, 0.8291, 0.4216], ["C", "2a", 0.2776, 0.6381, 0.6061], ["C", "2a", 0.2971, 0.8284, 0.3096], ["C", "2a", 0.2964, 0.1509, 0.1722], ["C", "2a", 0.3098, 0.6354, 0.5012], ["C", "2a", 0.3264, 0.5, 0.9263], ["C", "2a", 0.4098, 0.6807, 0.2923], ["H", "2a", 0.0009, 0.8464, 0.9214], ["H", "2a", 0.0006, 0.1581, 0.7601], ["H", "2a", 0.0863, 0.1795, 0.5764], ["H", "2a", 0.1454, 0.1768, 0.3918], ["H", "2a", 0.1701, 0.8303, 0.7156], ["H", "2a", 0.2388, 0.273, 0.0991], ["H", "2a", 0.3023, 0.8409, 1.004], ["H", "2a", 0.3063, 0.1585, 0.8384], ["H", "2a", 0.3131, 0.4847, 0.6651], ["H", "2a", 0.3695, 0.4793, 0.4804], ["H", "2a", 0.4308, 0.1535, 0.2114], ["H", "2a", 0.4285, 0.68, 0.208], ["H", "2a", 0.4611, 0.5016, 0.961], ["H", "2a", 0.4855, 0.5588, 0.3601]], "relaxed_in": "r²SCAN+rVV10", "starting_structure": "a measured one from the Crystallography Open Database"}, "values": {"sites": {"C1": {"Vzz_1e21_V_per_m2": 2.78, "asymmetry": 0.34}, "C2": {"Vzz_1e21_V_per_m2": 2.91, "asymmetry": 0.11}, "C3": {"Vzz_1e21_V_per_m2": 2.89, "asymmetry": 0.12}, "C4": {"Vzz_1e21_V_per_m2": 3.11, "asymmetry": 0.07}, "C5": {"Vzz_1e21_V_per_m2": 2.89, "asymmetry": 0.14}, "C6": {"Vzz_1e21_V_per_m2": 2.92, "asymmetry": 0.16}, "C7": {"Vzz_1e21_V_per_m2": 2.53, "asymmetry": 0.71}, "C8": {"Vzz_1e21_V_per_m2": 3.04, "asymmetry": 0.12}, "C9": {"Vzz_1e21_V_per_m2": 2.92, "asymmetry": 0.16}, "C10": {"Vzz_1e21_V_per_m2": 2.65, "asymmetry": 0.42}, "C11": {"Vzz_1e21_V_per_m2": 3.11, "asymmetry": 0.1}, "C12": {"Vzz_1e21_V_per_m2": 2.5, "asymmetry": 0.7}, "C13": {"Vzz_1e21_V_per_m2": 2.89, "asymmetry": 0.2}, "C14": {"Vzz_1e21_V_per_m2": 2.89, "asymmetry": 0.15}, "C15": {"Vzz_1e21_V_per_m2": 2.79, "asymmetry": 0.21}, "C16": {"Vzz_1e21_V_per_m2": 2.76, "asymmetry": 0.27}, "H1": {"Vzz_1e21_V_per_m2": 2.87, "asymmetry": 0.06, "Vzz_axis": "towards a neighbouring C", "isotope": "2H", "quadrupole_coupling_size_MHz": 0.198, "highest_NQR_line_MHz": 0.152}, "H2": {"Vzz_1e21_V_per_m2": 2.86, "asymmetry": 0.07, "Vzz_axis": "towards a neighbouring C", "isotope": "2H", "quadrupole_coupling_size_MHz": 0.197, "highest_NQR_line_MHz": 0.151}, "H3": {"Vzz_1e21_V_per_m2": 2.84, "asymmetry": 0.06, "Vzz_axis": "towards a neighbouring C", "isotope": "2H", "quadrupole_coupling_size_MHz": 0.197, "highest_NQR_line_MHz": 0.15}, "H4": {"Vzz_1e21_V_per_m2": 2.87, "asymmetry": 0.06, "Vzz_axis": "towards a neighbouring C", "isotope": "2H", "quadrupole_coupling_size_MHz": 0.199, "highest_NQR_line_MHz": 0.152}, "H5": {"Vzz_1e21_V_per_m2": 2.87, "asymmetry": 0.06, "Vzz_axis": "towards a neighbouring C", "isotope": "2H", "quadrupole_coupling_size_MHz": 0.198, "highest_NQR_line_MHz": 0.152}, "H6": {"Vzz_1e21_V_per_m2": 2.91, "asymmetry": 0.06, "Vzz_axis": "towards a neighbouring C", "isotope": "2H", "quadrupole_coupling_size_MHz": 0.201, "highest_NQR_line_MHz": 0.154}, "H7": {"Vzz_1e21_V_per_m2": 2.89, "asymmetry": 0.06, "Vzz_axis": "towards a neighbouring C", "isotope": "2H", "quadrupole_coupling_size_MHz": 0.2, "highest_NQR_line_MHz": 0.153}, "H8": {"Vzz_1e21_V_per_m2": 2.87, "asymmetry": 0.06, "Vzz_axis": "towards a neighbouring C", "isotope": "2H", "quadrupole_coupling_size_MHz": 0.199, "highest_NQR_line_MHz": 0.152}, "H9": {"Vzz_1e21_V_per_m2": 2.88, "asymmetry": 0.05, "Vzz_axis": "towards a neighbouring C", "isotope": "2H", "quadrupole_coupling_size_MHz": 0.199, "highest_NQR_line_MHz": 0.152}, "H10": {"Vzz_1e21_V_per_m2": 2.87, "asymmetry": 0.06, "Vzz_axis": "towards a neighbouring C", "isotope": "2H", "quadrupole_coupling_size_MHz": 0.198, "highest_NQR_line_MHz": 0.152}, "H11": {"Vzz_1e21_V_per_m2": 2.91, "asymmetry": 0.05, "Vzz_axis": "towards a neighbouring C", "isotope": "2H", "quadrupole_coupling_size_MHz": 0.201, "highest_NQR_line_MHz": 0.154}, "H12": {"Vzz_1e21_V_per_m2": 2.96, "asymmetry": 0.05, "Vzz_axis": "towards a neighbouring C", "isotope": "2H", "quadrupole_coupling_size_MHz": 0.205, "highest_NQR_line_MHz": 0.156}, "H13": {"Vzz_1e21_V_per_m2": 2.92, "asymmetry": 0.07, "Vzz_axis": "towards a neighbouring C", "isotope": "2H", "quadrupole_coupling_size_MHz": 0.202, "highest_NQR_line_MHz": 0.155}, "H14": {"Vzz_1e21_V_per_m2": 2.9, "asymmetry": 0.06, "Vzz_axis": "towards a neighbouring C", "isotope": "2H", "quadrupole_coupling_size_MHz": 0.2, "highest_NQR_line_MHz": 0.153}}}, "ground_state": {"method": "r²SCAN+rVV10", "program": "dft", "energy_above_hull_meV_per_atom": 179, "magnetic_order": "none"}, "notes_on_the_results": {"notes": ["The remaining notes are on the crystal's structure and ground state.", "Its volume ends 6% smaller than in the measured structure from which it began. The calculation leaves out thermal and zero-point expansion."]}, "run_times": {"this_property": ["r²SCAN+rVV10 single point with electric field gradients (60 atoms, 80 k-points): 19 s on 16 vCPUs (AMD EPYC)."]}}